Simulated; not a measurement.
{"formula": "CdAl4P4Se", "space_group": "R3m", "property": "vacancy", "of": {"defect": "P vacancy", "site": ["P", "3a", 0, 0, 0.0507], "charge": 0}, "method": {"name": "r²SCAN supercell, relaxed in a fixed cell", "program": "dft", "known_error": "In 25 pure metals the vacancy's energy was 0.3 eV from the measured one on average and up to 1.1 eV off, and five vacancies other than O's in compounds with a gap were 0.2 to 1.1 eV too low; no alloy or metallic compound was checked, and of magnetic compounds only two oxides, whose O vacancies were 0.3 and 0.9 eV too high."}, "notes": ["It is in a supercell of 70 atoms that repeats every 10.4 Å.", "In the compound the chemical potential of P is at most its element's, and wherever it is lower, the vacancy costs less by as much.", "Only the neutral defect was calculated, though in a crystal with a gap a charged one may cost less.", "An element's sites are numbered in the order in which the structure lists them.", "The remaining notes are on the crystal's structure and ground state.", "The gap in r²SCAN is typically 20 to 30% too narrow, by our tests."], "structure": {"cell": {"a": 3.923, "c": 49.153}, "sites": [["Cd", "3a", 0, 0, 0], ["Al", "3a", 0, 0, 0.1938], ["Al", "3a", 0, 0, 0.3992], ["Al", "3a", 0, 0, 0.5909], ["Al", "3a", 0, 0, 0.7965], ["P", "3a", 0, 0, 0.0507], ["P", "3a", 0, 0, 0.2423], ["P", "3a", 0, 0, 0.4477], ["P", "3a", 0, 0, 0.845], ["Se", "3a", 0, 0, 0.6396]], "relaxed_in": "r²SCAN", "starting_structure": "a calculated one, made by putting other elements into a structure from the Materials Project or the Crystallography Open Database and relaxing it with the learned potential PET-OMat"}, "values": {"formation_energy_with_its_atom_put_in_its_element_eV": 3.95, "the_same_with_no_atom_moved_eV": 4.83, "element_as": "black P (space group Cmce; measured enthalpies usually start from red P or else from white P, which lies higher)", "change_of_net_moment_muB": 1.0}, "ground_state": {"method": "r²SCAN", "program": "dft", "energy_above_hull_meV_per_atom": 32, "magnetic_order": "none"}, "notes_on_the_results": {"notes": ["Of the sites that DFT relaxed, the cheapest is P1.", "Relaxing moves the nearest atoms: 3 Al by 0.11 to 0.32 Å outwards; 1 Cd by 1.44 Å inwards. The distances that shorten by 0.4 Å or more, to under 3.6 Å, are 2 Al–Cd from 3.95 to 2.86 Å, 1 Al–Cd from 3.95 to 3.35 Å and 3 Se–Se from 3.92 to 3.43 Å.", "The crystal's gap in r²SCAN is 1.87 eV, and the vacancy leaves 1.0 electrons in it, about 0.9 eV above the valence band, and 2.0 empty states in it, about 1.6 eV above the valence band. Further empty levels lie down to about 0.2 eV under the conduction band.", "A learned potential (PET-OMat) gave DFT its first guesses, and found no other low minimum by pushing the atoms around this vacancy. From the undistorted crystal, DFT reached the same energy. Also relaxed: P3, 0.86 eV higher (its largest move is Al's 0.38 Å, its shortest new contact is Al–Al at 3.20 Å and its highest filled level lies about 1.1 eV above the valence band). Further sites were relaxed only with that potential, which puts P4 and P2 higher, though it can misrank them."]}, "run_times": {"this_property": ["The learned potential PET-OMat, relaxations of a supercell with a vacancy (69 atoms, 4 defect positions): 48 s on 16 vCPUs (Intel Xeon).", "r²SCAN relaxation in a fixed cell, 9 runs (4 k-points): from 18 s (69 atoms, 8 steps) to 91 s (69 atoms, spin-polarised, 8 steps) on 16 vCPUs, summing to 7.5 min.", "r²SCAN single point, 11 runs (69 atoms, spin-polarised): from 13 s to 60 s (both of those: 4 k-points) on 16 vCPUs, summing to 6.7 min.", "r²SCAN single point, 2 runs (10 atoms): 9 s (28 k-points) and 17 s (126 k-points) on 4 vCPUs (AMD EPYC).", "Together these used 4.0 vCPU-hours.", "Its runs, timed or not, include those on the perfect crystal, but not any shared ones behind its element's energy."]}}